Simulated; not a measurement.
{"formula": "Cd2Sn2Sb3As", "space_group": "C2", "property": "electronic permittivity and Born charges", "method": {"name": "HSE06 perturbation theory, with the ions held, on the structure from r²SCAN+rVV10", "program": "dft", "known_error": "In our tests of HSE06 on 19 crystals without moments, the electronic permittivity was typically 2% from the measured one, and at worst 35% too low."}, "notes": ["HSE06, or a U, can also open a gap in a crystal that is really a metal, and an insulator's response then doesn't apply to it.", "The structure's stability wasn't tested in HSE06."], "caution": "Some of these results are doubtful; see the notes after them.", "values": {"electronic_permittivity": null, "refractive_index": null, "principal_refractive_indices": null, "birefringence": null, "reflectance_below_the_gap": null, "electronic_polarisability_Å3_per_formula_unit": null, "electronic_permittivity_tensor": null, "born_charges_e": null}, "structure": {"cell": {"a": 14.137, "b": 6.447, "c": 6.411, "beta": 116.45}, "sites": [["Cd", "4c", 0.1186, 0, 0.8557], ["Sn", "4c", 0.1219, 0.5242, 0.3823], ["Sb", "2a", 0, 0.2658, 0], ["Sb", "4c", 0.2497, 0.2648, 0.7544], ["As", "2b", 0, 0.7587, 0.5]], "relaxed_in": "r²SCAN+rVV10", "starting_structure": "a calculated one from the Open Quantum Materials Database"}, "ground_state": {"method": "r²SCAN+rVV10", "program": "dft", "energy_above_hull_meV_per_atom": 9, "magnetic_order": "none"}, "notes_on_the_results": {"notes": ["The numbers that follow are only as calculated, and are too unsure to count as results. The response to a field didn't converge with the k-points of our usual mesh, and no finer one was run. In HSE06 the least direct gap is under our limit of 0.3 eV, below which the response to a field may not be converged.", "Electronic permittivity ε∞, with the ions held: 13.45 along b, and from 13.63 to 16.60 in the plane of a and c, with a mean of 14.56. Well below the gap and above the vibrations, the mean gives a refractive index of 3.815, and the birefringence is 0.407.", "Born charges in e, as means over directions: Cd +2.43, Sn +1.83 (principal values +1.65, +1.74 and +2.09), Sb1 −1.85 (principal values −2.64, −2.04 and −0.85), Sb2 −2.01 (principal values −2.77, −1.75 and −1.51), As −2.65.", "The crystal has no gap in r²SCAN+rVV10, and a separate run found one of 0.16 eV in HSE06. Band gap in HSE06, with spin–orbit coupling: none, or under 0.05 eV, against 0.16 eV without it.", "Where the gap without exact exchange is narrow or closed, as it is here, HSE06's electronic permittivity can be far off.", "The remaining notes are on the crystal's structure and ground state.", "The ground state's bands, in r²SCAN+rVV10, touch or overlap only slightly, and that functional can close a real gap."]}, "run_times": {"this_property": ["HSE06 single point (8 atoms, 32 k-points): 26 s on 16 vCPUs (AMD EPYC).", "HSE06 DFPT permittivity and Born charges with their ground state (8 atoms, 32 k-points): 16 min on 32 vCPUs (AMD EPYC).", "Together these used 8.7 vCPU-hours."]}}